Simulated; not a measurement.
{"formula": "Mg4MnPd15", "space_group": "P4/mmm", "property": "relaxed structure and formation energy", "method": {"name": "r²SCAN", "program": "dft", "known_error": "On magnetic metals in our tests, it missed measured formation enthalpies by 0.08 eV per atom and volumes by 2% on average. Its competing phases and elements may have used any of our builds. Put on one zero, their energies agreed within 0.13 meV per atom in nine of ten, but about one magnetic run in fifty ended in another state."}, "notes": ["A learned potential took the relaxation's first steps, and DFT finished it. No distortion of lower symmetry was looked for, except any that an order of spins or orbitals brings, so the crystal may be unstable against one.", "The hull is built from a list of measured and predicted phases of these elements, in the same method. Most of those were relaxed by a learned potential and then loosely by DFT, which in a few left the potential's cell as it was.", "In our tests the cohesive energies of 22 transition metals missed by 0.4 eV per atom on average, and a compound carries its elements' errors in proportion.", "The states at the Fermi level are averaged over about 0.1 eV.", "A label such as Mg1 counts that element's sites, in the structure's order.", "The formation energy is relative to hcp Mg, antiferromagnetic δ-Mn (lower in r²SCAN than its usual form) and fcc Pd (ferromagnetic in r²SCAN, unlike the real metal; the moments lower that metal by about 10 meV per Pd atom).", "Our list of phases has no other structure of this formula, so none was compared.", "r²SCAN can give a metal moments that are too large, or that the real one lacks, and can choose the wrong order."], "caution": "Some of these results are doubtful; see the notes after them.", "structure": {"cell": {"a": 3.924, "c": 19.648}, "sites": [["Mg", "2g", 0, 0, 0.199], ["Mg", "2g", 0, 0, 0.3994], ["Mn", "1a", 0, 0, 0], ["Pd", "1c", 0.5, 0.5, 0], ["Pd", "2e", 0, 0.5, 0.5], ["Pd", "2h", 0.5, 0.5, 0.1987], ["Pd", "2h", 0.5, 0.5, 0.3997], ["Pd", "4i", 0, 0.5, 0.0981], ["Pd", "4i", 0, 0.5, 0.2992]], "relaxed_in": "r²SCAN", "before_relaxation": {"source": "a calculated one from the Alexandria database", "space_group": "P4/mmm", "cell": {"a": 3.955, "c": 19.842}, "sites": [["Mg", "2g", 0, 0, 0.1987], ["Mg", "2g", 0, 0, 0.3991], ["Mn", "1a", 0, 0, 0], ["Pd", "1c", 0.5, 0.5, 0], ["Pd", "2e", 0, 0.5, 0.5], ["Pd", "2h", 0.5, 0.5, 0.1981], ["Pd", "2h", 0.5, 0.5, 0.3995], ["Pd", "4i", 0, 0.5, 0.0974], ["Pd", "4i", 0, 0.5, 0.2988]]}}, "values": {"formation_energy_eV_per_atom": -0.442, "energy_above_hull_meV_per_atom": 7, "cohesive_energy_eV_per_atom": 4.02, "band_gap_eV": 0.0, "states_at_fermi_level_per_eV_per_atom": 0.89, "unenhanced_sommerfeld_coefficient_mJ_per_K2_per_mol_of_atoms": 2.09, "density_g_per_cm3": 9.6, "volume_Å3_per_atom": 15.13, "magnetic_order": "antiferromagnetic", "kind_of_order_is_decided_in_this_method": false, "net_moment_μB_per_formula_unit": 0.0, "dimensions_of_bonding": 3, "is_polar": false, "nearest_neighbours_Å": {"Mn–Pd": 2.75, "Pd–Pd": 2.75, "Mg–Pd": 2.77}, "neighbours": {"Mg1 and Mg2": "12 Pd at 2.77 to 2.79 Å [cuboctahedron]", "Mn": "12 Pd (8 at 2.75 and 4 at 2.77 Å) [cuboctahedron]", "Pd1": "8 Pd at 2.75 Å and 4 Mn at 2.77 Å [cuboctahedron]", "Pd2, Pd3, Pd4 and Pd6": "8 Pd at 2.77 to 2.78 Å and 4 Mg at 2.77 to 2.78 Å [cuboctahedron]", "Pd5": "2 Mn at 2.75 Å, 8 Pd (2 at 2.75, 4 at 2.77 and 2 at 2.78 Å) and 2 Mg at 2.79 Å [cuboctahedron]"}, "shortest_distances_of_other_pairs_Å": {"Mg–Mn": 3.91, "Mg–Mg": 3.92, "Mn–Mn": 3.92}, "lowest_mixture_of_other_formulas": [{"formula": "MgPd3", "space_group": "I4/mmm", "share_of_atoms": 0.75, "formation_energy_eV_per_atom": -0.471, "structure_is_from": "the Materials Project"}, {"formula": "MgMn4Pd15", "space_group": "P4/mmm", "share_of_atoms": 0.25, "formation_energy_eV_per_atom": -0.382, "structure_is_by_analogy": true}], "energy_above_that_mixture_meV_per_atom": 7}, "notes_on_the_results": {"notes": ["The relaxed crystal is itself among the listed phases, one from Alexandria.", "The magnetic order is undecided, since the lowest states are too close to rank with confidence."]}, "run_times": {"relaxation_and_ground_state": ["The learned potential PET-OMat, first guess at the structure, which DFT may not use (20 atoms): 9 s on 4 vCPUs (AMD EPYC).", "r²SCAN single point (20 atoms, 32 k-points, spin-polarised): 42 s on 4 vCPUs (Intel Xeon).", "r²SCAN single point, 14 runs (spin-polarised): from 17 s (40 atoms, 81 k-points, light settings) to 17 min (80 atoms, 256 k-points) on 16 vCPUs, summing to 36 min.", "r²SCAN relaxation (20 atoms, 128 k-points, spin-polarised, 5 steps): 15 s on 16 vCPUs (AMD EPYC).", "r²SCAN single point with band energies (80 atoms, 256 k-points, bands at 74 k-points, spin-polarised): 20 min on 16 vCPUs (Intel Xeon).", "Together these used 15 vCPU-hours."]}}